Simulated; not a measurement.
{"formula": "TbAgSe2", "space_group": "I4_1md", "property": "band gap", "method": {"name": "HSE06, without phonons or spin–orbit coupling", "program": "our DFT code", "known_error": "In our tests on 80 compounds of Cu or Ag, HSE06 missed the measured gap by 0.35 eV on average, and was usually too narrow."}, "notes": ["Real 4f levels can lie within the gap, and absorb light below it.", "Coordinates of k are in the reciprocal axes of the conventional cell.", "The remaining notes are on the crystal's structure and ground state.", "Tb is calculated as trivalent, with its 4f electrons held in the core, so their moment and levels are left out. Its PAW file is pslibrary's, regenerated with an added f projector that was set by agreement with VASP."], "caution": "The crystal's structure or ground state is in some doubt; see the notes after the results.", "structure": {"cell": {"a": 5.677, "c": 12.34}, "sites": [["Ag", "4a", 0, 0, 0], ["Tb", "4a", 0, 0, 0.4642], ["Se", "4a", 0, 0, 0.2293], ["Se", "4a", 0, 0, 0.6956]], "relaxed_in": "r²SCAN", "starting_structure": "a calculated one from the Materials Project"}, "values": {"band_gap_eV": 1.43, "gap_type": "indirect", "valence_top_at": "zone-boundary point k = (0.5, 0.5, 0)", "conduction_bottom_at": "Γ", "least_direct_gap_eV": 2.5, "least_direct_gap_at": "Γ"}, "ground_state": {"method": "r²SCAN", "program": "our DFT code", "energy_above_hull_meV_per_atom": 39, "band_gap_eV": 0.99, "magnetic_order_without_4f_moments": "none"}, "notes_on_the_results": {"notes": ["The remaining notes are on the crystal's structure and ground state.", "The crystal's relaxation moved far from the starting structure.", "The crystal lies 39 meV per atom above another structure of this formula, one built by analogy with a form of TbAgTe₂, in space group P-42_1m."]}, "run_times": {"this_property": ["Our DFT code, HSE06 single point with band energies (8 atoms, 75 k-points, bands at 3 k-points): 89 s on 16 vCPUs (AMD EPYC)."]}}